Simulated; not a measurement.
{"film": "amorphous In–Sn–Zn oxide (In:Sn:Zn = 4:1:1)", "defect": "one H in an oxygen vacancy", "series": "Single H atoms in oxygen vacancies in amorphous In–Sn–Zn oxide (In:Sn:Zn = 4:1:1), from site to site", "method": "Plane-wave PAW DFT in our DFT code, at the one k-point (¼, ¼, ¼) and at the film's own fixed lattice. r²SCAN found the structures, with the middle of a smooth cutoff at 330 eV in the searches and then at 540 eV. HSE06, DD-PBE0 and HISS are single points at those structures, at 510 eV. DD-PBE0 has 1/ε∞ = 0.248 of exact exchange, by the film's calculated ε∞, and HISS is a double range-separated hybrid. An even number of electrons was relaxed without spin, and then tested for a lower magnetic state in r²SCAN, but in the hybrids only at saddles with a narrow gap. \"HSE06, relaxed\" is no single point, but has each structure converged again in HSE06. At each charge DFT relaxed starting structures about the site, and for a full shell that stayed there a learned potential proposed more. The lowest form at the site was taken, which needn't be the lowest in the cell. Where hops were searched, it then settled, step by step, into any lower minimum that it reaches with its electrons kept, either over less than 0.2 eV or, if that minimum is no hop away, by a way no higher than its lowest hop. Values are for the settled form unless they say otherwise. Only forms with the H on metal were searched, and a hydroxyl beside trapped electrons may lie lower, as one did by 1.1 eV in r²SCAN in a cell of amorphous SnO₂. Further electrons count as the defect's if a metal within 4.2 Å of the H has a good share of them, so their trap may be a new bond beside it. Some starts at −1 moved metals, an O or the H by 1 to 3 Å to make room for one, and how fast such a form arises is unknown. The learned potential followed up only the first round of those starts, and only where that gave a new or lower form. A formation energy has the Fermi level at the conduction edge, counts O from ½O₂ and H from ½H₂ at rest, and has Kumagai and Oba's correction for a charge's images. A level (q/q′) is the Fermi level at which those charges tie. Levels are counted from the same method's conduction edge in the perfect cell, with its atoms at rest, so a negative one is in the gap and a positive one in the band. That edge is at Γ, from a 2×2×2 mesh. Electrons that spread over more than a quarter of the atoms are the band's, and give no value. Atoms' shares and charges, lengths and harmonic wavenumbers are r²SCAN's. A free energy adds the ideal gas and three modes for each atom that comes or goes, and no other change in the film's vibrations or edges. To see whether the glass itself had relaxed, each full shell's form was undone, with any missing O put back in the best of up to 25 holes. A form one hop away wasn't, and may include such a gain. It's the end of one of the lowest few hops, and others may end lower. A metal counts as bonded to O and to H within 2.65 and 2.45 Å for In, 2.6 and 2.35 Å for Sn and 2.5 and 2.25 Å for Zn. A bond to O is broken or made if it passes that by 0.15 Å on both sides. Coordinates are in Å from the O, the vacant site, the H or the middle of two H.", "film's_making": "The film is modelled by 6 cubic and periodic cells of 150 atoms, with no surface and no hydrogen of their own. They're fully oxidised (In at +3, Sn at +4, Zn at +2), so no cation dopes them, and they have no carriers. A learned potential cooled each from a melt, at 30 K/ps from 1,900 to 700 K, at no pressure. Its cations began mixed at random, and cells so small can't show whether they would separate. r²SCAN relaxed the cells to zero pressure, though a cube keeps a shear stress, mostly of 1 to 2 GPa, and aged them: it put a vacancy (neutral, and +2) or a proton at each O, or a hydride beside each metal atom, relaxed, undid that and relaxed again, and kept forms that were over 0.04 eV lower with no O–O or metal–metal bond. A wider search can still find lower ones. A sputtered or ALD film isn't made so, and its structure may differ.", "known_errors": "A random sample of defects was repeated, across some tens of amorphous oxides of In or Sn with various other cations. At the same structures, 34 r²SCAN levels differed in VASP by 0.03 eV, and 70 formation energies by 0.05 (root mean squares; 2 and 4% of the gap). From each method's conduction edge, 136 levels lay on average 0.53 eV higher in r²SCAN than in the RPA with G₀W₀'s edge, and 0.38 higher in HSE06 (20 and 14% of G₀W₀'s gap). DD-PBE0's and HISS's differed from the RPA's by 2 and 4% of it (root mean squares), though their gaps are 19 and 23% wider. None of those was a one-electron level, or that of a hydroxyl's own search. The following tests are of the same methods in amorphous In–Ga–Zn oxides, and not in this film. At 34 sites r²SCAN's search was repeated with twice the effort and another seed. Of their 60 forms, 49 kept their energy within 0.05 eV. Seven came out lower, by up to 0.4 eV (about 30% of r²SCAN's gap), and four higher, by up to 0.75. Forms in five compositions were relaxed again in cells eight times as large, in r²SCAN at the lower cutoff and with no new search. Some bare vacancies then gave their electrons to the band, and fell by 0.4 to 1.5 eV (30% of r²SCAN's gap or more), so the small cell can hold forms that a film wouldn't. They were all three neutral ones whose filled level lay within 0.3 eV of the conduction edge, three of 13 from there to 0.7, and seven of nine at +1 within 0.6, but none of 13 deeper forms. With electrons kept at the defect, 39 levels moved by 0.05 eV (root mean square; 4% of that gap), and 81 formation energies by 0.06, but 20 others, in which more than five atoms move over 0.5 Å, by 0.18 (15%). Those tests were made before starts that rearrange the film were added at −1. With about twice the starts, that form's energy then stayed within 0.05 eV at 11 of 16 sites, fell at two, by up to 0.7 eV (about half of r²SCAN's gap), and rose at three, by up to 0.5. In cells eight times as large, 20 forms with two electrons trapped beside one H were relaxed again too. Five of the nine whose filled level lay over r²SCAN's conduction edge or within 0.3 eV of it gave them to the band, but none of 11 deeper ones. With their electrons kept, their levels moved by 0.05 eV (root mean square; 3% of r²SCAN's gap).", "lab_check": "Nothing that this method gives for defects in this film has been checked against measurements. Against six measured amorphous oxides with Sn or Mg, HSE06's gaps were on average 31% too narrow, and HISS's and DD-PBE0's 12 and 15% off (root mean squares). What follows is of the same method in oxides of In, Ga and Zn alone. We found no measured thermodynamic level or formation energy of this defect in an amorphous film, so those and their trends with composition are unchecked. In crystalline ZnO, r²SCAN makes H on an O site a shallow donor, as is observed. Five of hydrogen's harmonic wavenumbers in crystalline ZnO and In₂O₃ were 5.3% from measured ones in r²SCAN (root mean square, with the stretches' anharmonicity taken out), which just misses our bar of 5%. This defect's two were 8% low and 5% high. HSE06's gap of amorphous InGaZnO₄ is 21% under measured ones, and DD-PBE0's and HISS's are 8 to 9% over.", "cell": {"atoms": "In40 Sn10 Zn10 O90", "side_Å": 12.47, "film's_density_g/cm³": 6.72}, "site": "cell 2, site 126 (In3), an O that was chosen at random, apart from its cell's others", "that_O_in_the_perfect_film": {"its_metals_(and_how_many_O_each_has)": "In at 2.04 Å (4 O), In at 2.10 Å (6 O), In at 2.15 Å (5 O)", "Bader_charge_e": -1.3, "electron's_potential_energy_over_the_mean_at_O_eV": 0.0, "atoms_within_3.5_Å_xyz": "O 0.00 0.00 0.00; In -1.18 0.18 -1.65; In -0.74 0.72 1.84; In 2.07 0.57 0.09; O 1.48 1.08 2.02; Zn 1.04 -2.28 1.41; O -0.67 -1.57 2.39; O -0.33 -1.26 -2.81; O -1.01 2.21 -1.92; O 2.85 -1.27 0.77; O -0.96 2.82 1.36; O 2.00 2.57 -0.56; O 2.81 -0.21 -1.76; O -2.83 0.06 1.75; O 1.09 -3.20 -0.28; Zn 1.50 -0.41 -3.10"}, "cell's_gap_eV": {"r²SCAN": 0.93, "HSE06": 1.94, "DD-PBE0": 2.61, "HISS": 2.82, "HSE06, relaxed": 2.02}, "calculated_static_permittivity_in_the_correction": 15.4, "charges": [{"charge": "+1", "starting_structures": "28", "hydrogen_is": "H on metal", "hydrogen": [{"nearest_O_Å": 2.614, "its_metals": "In at 1.79 Å (3 O), In at 1.92 Å (5 O)", "Bader_charge_e": -0.42}], "from_the_chosen_site_Å": 0.82, "film's_change": {"furthest_move": "O by 0.77 Å", "move_over_0.5_Å": "3 O and 2 In", "bonds_broken": "5 In–O and 1 Zn–O", "bonds_made": "3 In–O"}, "atoms_within_3.5_Å_xyz": "H 0.00 0.00 0.00; In -0.65 0.20 -1.65; In -0.06 0.82 1.74; O 0.14 -1.43 2.19; O -2.18 0.11 1.84; O 0.57 -1.09 -2.65; O 2.13 1.07 1.77; O -0.06 2.20 -2.02; O -0.17 2.87 1.16; Zn 1.91 -2.19 1.28; O -2.90 -1.18 -1.17", "H's_wavenumbers_cm⁻¹": [1734, 746, 482], "formation_energy_eV": {"r²SCAN": 2.46, "HSE06": 2.35, "DD-PBE0": 2.66, "HISS": 2.87, "HSE06, relaxed": 2.36}, "of_which_the_images'_correction_in_r²SCAN_eV": 0.08, "a_lower_form_one_hop_away": {"hop": "from H on metal to a hydroxyl", "barrier_in_r²SCAN_eV": 0.78, "formation_energy_eV": {"r²SCAN": 1.83, "HSE06": 1.6, "DD-PBE0": 1.9, "HISS": 2.23}}, "to_add_for_a_free_energy_eV": {"for its H, against 0.05 bar of H₂": {"100 °C": 0.3}, "note": "Those two gases can't be in equilibrium together. In H₂, water sets a far lower potential for O, which wasn't calculated."}}, {"charge": "0", "starting_structures": "10, of which 10 gave electrons to the conduction band", "no_form": "r²SCAN found none here, and the hybrids weren't tried."}, {"charge": "−1", "starting_structures": "72, of which 47 gave electrons to the conduction band, 5 trapped their charge elsewhere in the film and 1 went to another place or bonding", "hydrogen_is": "H on metal", "hydrogen": [{"nearest_O_Å": 2.574, "its_metals": "In at 1.90 Å (6 O), In at 2.27 Å (3 O)", "Bader_charge_e": -0.47}], "trapped_electrons": {"of_the_highest_filled_level": "In with 3 O has 15% (and gains 0.62 e), In with 5 O has 15% (and gains 0.51 e)", "closest_of_those_metals": "In–In at 2.84 Å, against 3.56 in the perfect film"}, "from_the_chosen_site_Å": 2.57, "film's_change": {"furthest_move": "In by 0.80 Å", "move_over_0.5_Å": "2 In", "bonds_broken": "1 In–O and 1 Zn–O", "bonds_made": "1 In–O"}, "atoms_within_3.5_Å_xyz": "H 0.00 0.00 0.00; In 1.01 -0.96 -1.30; In 0.19 2.21 -0.46; O 1.03 1.17 -2.05; O -1.20 -1.86 -1.35; O 2.47 -1.05 0.52; Zn 2.04 -0.51 2.25; In -2.79 -1.40 -0.17; O 0.50 0.42 3.09; O -3.20 0.60 -0.33; O 0.28 -3.16 1.32; O -1.84 2.75 -1.00; O -2.54 -1.33 2.01", "H's_wavenumbers_cm⁻¹": [1132, 761, 640], "trapped_electrons'_Kohn–Sham_level_eV": {"r²SCAN": -0.08, "HSE06": -0.63, "DD-PBE0": -1.28, "HISS": -1.19, "HSE06, relaxed": -0.87}, "formation_energy_eV": {"r²SCAN": 4.61, "HSE06": 4.28, "DD-PBE0": 3.99, "HISS": 4.31, "HSE06, relaxed": 4.21}, "of_which_the_images'_correction_in_r²SCAN_eV": 0.1, "to_add_for_a_free_energy_eV": {"for its H, against 0.05 bar of H₂": {"100 °C": 0.27}, "note": "Those two gases can't be in equilibrium together. In H₂, water sets a far lower potential for O, which wasn't calculated."}}], "level_(+1/−1)_from_the_conduction_edge_eV": {"r²SCAN": 1.07, "HSE06": 0.96, "DD-PBE0": 0.67, "HISS": 0.72, "HSE06, relaxed": 0.92}, "that_level_with_the_lower_forms_one_hop_away_eV": {"r²SCAN": 1.39, "HSE06": 1.34, "DD-PBE0": 1.04, "HISS": 1.04}, "stable_charge_at_the_conduction_edge,_before_any_hop": {"r²SCAN": "+1", "HSE06": "+1", "DD-PBE0": "+1", "HISS": "+1", "HSE06, relaxed": "+1"}, "those_methods_agree_on_it": true, "formation_energy_of_this_site's_vacancy_with_no_H,_before_any_settling_elsewhere,_by_charge_eV": {"+2": {"r²SCAN": 1.38, "HSE06": 1.37, "DD-PBE0": 1.97, "HISS": 2.26, "HSE06, relaxed": 1.42}, "0": {"r²SCAN": 2.6, "HSE06": 2.3, "DD-PBE0": 2.31, "HISS": 2.61, "HSE06, relaxed": 2.27}}, "energy_of_filling_it_from_H₂,_for_each_H,_with_electrons_at_the_conduction_edge_eV": {"from charge 0 to +1": {"r²SCAN": -0.14, "HSE06": 0.05, "DD-PBE0": 0.35, "HISS": 0.26, "HSE06, relaxed": 0.1}, "from charge +2 to +1": {"r²SCAN": 1.08, "HSE06": 0.98, "DD-PBE0": 0.69, "HISS": 0.61, "HSE06, relaxed": 0.94}}, "notes": ["At charge +1, the film doesn't go back once the defect is undone, but in r²SCAN stays 0.08 eV over where it began.", "At charge −1, in r²SCAN, the highest filled level lies over the conduction edge or within 0.3 eV of it, so in a larger cell the band may take its electrons.", "At charge −1, a start whose charge was trapped further off, and so doesn't count as this defect's, lay 0.7 eV lower in the search."], "note_on_the_runs": "A run of rough relaxations has up to four, with the time of all and the steps of the longest.", "run_times": ["rough r²SCAN relaxations of a search, in our DFT code, 47 runs (150 atoms): 57 to 1,365 s each on 4 vCPUs (AMD EPYC, AMD EPYC 9755, Intel Xeon).", "relaxations with a learned potential, and not DFT, 2 runs (150 atoms): 5 to 8 s each on one shared H100.", "r²SCAN relaxation and single point, in our DFT code, 4 runs (150 atoms): 342 to 526 s each on 8 vCPUs (Intel Xeon).", "single points in HSE06, DD-PBE0, HISS, with the search for lower states, in our DFT code, 3 runs (150 atoms): 38 to 41 s each on one H100.", "HSE06 relaxation and single point, in our DFT code, 3 runs (150 atoms): 21 to 34 s each on one H100.", "r²SCAN force constants by finite differences, in our DFT code, 3 runs (150 atoms): 198 to 315 s each on 8 vCPUs (AMD EPYC 9755, Intel Xeon).", "the molecule O₂ in each method, in our DFT code (2 atoms): 44 s on one H200.", "the molecule H₂ in each method, in our DFT code (2 atoms): 56 s on one H200.", "single points in r²SCAN, HSE06, DD-PBE0, HISS, with the search for lower states, in our DFT code (150 atoms): 122 s on one H100.", "single points in HSE06, with the search for lower states, in our DFT code (150 atoms): 40 s on one H100."]}